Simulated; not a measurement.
{"formula": "Ba3SrTa2O9", "space_group": "P6_3/m", "property": "band gap", "method": {"name": "HSE06, without phonons or spin–orbit coupling, but for the values that name the coupling", "program": "dft"}, "notes": ["HSE06's band edges were sought on its k-mesh, at points where the ground state's bands lie at or near their edges, and where its own levels pointed to a narrower gap. So a place that symmetry doesn't fix is usually taken from those bands, and is only rough.", "The change that spin–orbit coupling makes to the gap is from HSE06 made self-consistent with it.", "Coordinates of k are in the reciprocal axes of the conventional cell."], "structure": {"cell": {"a": 6.084, "c": 15.465}, "sites": [["Ba", "2a", 0, 0, 0.25], ["Ba", "4f", "1/3", "2/3", 0.1194], ["Sr", "2b", 0, 0, 0], ["Ta", "4f", "1/3", "2/3", 0.6544], ["O", "6h", 0.4758, 0.0452, 0.25], ["O", "12i", 0.1147, 0.3551, 0.5986]], "relaxed_in": "r²SCAN", "starting_structure": "a measured one from the Crystallography Open Database"}, "values": {"band_gap_eV": 5.72, "gap_type": "indirect", "valence_top_at": "near k = (0.18, 0.07, 0)", "conduction_bottom_at": "Γ", "least_direct_gap_eV": 5.75, "least_direct_gap_at": "Γ", "band_gap_with_spin_orbit_eV": 5.67, "least_direct_gap_with_spin_orbit_eV": 5.71}, "ground_state": {"method": "r²SCAN", "program": "dft", "energy_above_hull_meV_per_atom": 0, "band_gap_eV": 4.67, "band_gap_with_spin_orbit_eV": 4.61, "magnetic_order": "none"}, "notes_on_the_results": {"notes": ["At their nearest, the two edges' k-points lie 0.26 Å⁻¹ apart."], "on_the_method": {"known_error": "In our tests on 35 oxides of early transition metals to which it gave over 4 eV, HSE06's gap was always wider than the measured one, mostly an edge of absorption, by 1.0 eV on average."}}, "run_times": {"this_property": ["HSE06 single point with band energies, 2 runs (30 atoms, 18 k-points): 33 s (bands at 1 k-point) and 35 s (bands at 5 k-points) on 16 vCPUs (AMD EPYC).", "HSE06+SOC single point with band energies (30 atoms, 18 k-points, bands at 1 k-point): 3.9 min on 16 vCPUs (AMD EPYC).", "Together these used 80 vCPU-minutes."]}}